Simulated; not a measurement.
{"formula": "FeTi3V2(PO4)6", "space_group": "R3", "property": "refractive index and optical absorption", "method": {"name": "r²SCAN+U by independent particles, moved to HSE06's gap, without excitons, local fields, phonons or spin–orbit coupling", "program": "dft", "known_error": "We have no test on magnets, and in our tests on 54 other crystals with direct gaps over 1.2 eV, it missed the refractive index measured below the gap by 3% on average."}, "notes": ["In a magnet one shift for all transitions is crude, and those within an ion's own shell, which colour many such crystals, are missing.", "HSE06 can hold up moments and open a false gap in a compound that is really a metal, as many with one d electron or a mixed valence are.", "The onsets share the error of HSE06's gap. In our tests on 44 magnetic insulators of 3d metals, HSE06 missed the measured gap, mostly an edge of absorption, by 0.7 eV on average, and was usually too wide.", "The remaining notes are on the crystal's structure and ground state.", "In our tests on oxides, the gap in r²SCAN with a U missed measured ones by 0.5 eV on average, and was about as often too wide as too narrow.", "r²SCAN+U can choose the wrong magnetic order, or give one to a crystal that really has none."], "caution": "The crystal's structure or ground state is in some doubt; see the notes after the results.", "values": {"refractive_index_at_long_wavelengths": 2.0, "electronic_permittivity": 4.0, "refractive_index_at_589_nm": 1.72, "refractive_index_at_589_nm_by_polarisation": {"across c": 1.84, "along c": 1.48}, "birefringence_at_long_wavelengths": 0.294, "birefringence_at_589_nm": 0.352, "abbe_number": null, "onset_of_direct_absorption_at_1_per_μm_eV": 1.1, "onset_above_band_gap_eV": 0.11, "onset_of_direct_absorption_at_10_per_μm_eV": 1.49, "direct_absorption_at_589_nm_per_μm": 3.5, "efficiency_of_an_ideal_solar_cell_0.5_μm_thick_by_direct_absorption_percent": 22.0}, "structure": {"cell": {"a": 8.609, "c": 20.574}, "sites": [["Fe", "3a", 0, 0, -0.0002], ["Ti", "3a", 0, 0, 0.2108], ["Ti", "3a", 0, 0, 0.5025], ["Ti", "3a", 0, 0, 0.715], ["V", "3a", 0, 0, 0.3583], ["V", "3a", 0, 0, 0.8587], ["P", "9b", 0.0372, 0.3701, 0.7716], ["P", "9b", 0.0432, 0.6718, 0.2738], ["O", "9b", -0.0017, 0.8082, 0.6687], ["O", "9b", 0.0043, 0.1904, 0.1651], ["O", "9b", 0.0204, 0.1831, 0.7818], ["O", "9b", 0.0195, 0.838, 0.2807], ["O", "9b", 0.1234, 0.4574, 0.7092], ["O", "9b", 0.1644, 0.6973, 0.2154], ["O", "9b", 0.1627, 0.6941, 0.5954], ["O", "9b", 0.1624, 0.4906, 0.1037]], "relaxed_in": "r²SCAN+U (U = 2.5 eV on Fe, 1.4 eV on Ti and 1 eV on V)", "starting_structure": "a calculated one from the Materials Project"}, "ground_state": {"method": "r²SCAN+U", "program": "dft", "energy_above_hull_meV_per_atom": 24, "magnetic_order": "ferromagnetic", "kind_of_order_is_decided_in_this_method": false}, "notes_on_the_results": {"notes": ["Every transition is moved up by 0.42 eV, which makes the least direct gap 1.10 eV, as in HSE06. The band gap in HSE06 is 0.99 eV, and without a phonon or the flip of a spin nothing is absorbed between the two.", "The transition across r²SCAN+U's least direct gap, at Γ, is weak: its Kane energy 2|p|²/m is 0.02 eV, as a mean over polarisations (0.00 across c and 0.05 along c). No transition at that point up to 3.0 eV higher has a mean Kane energy of 1 eV.", "Up to 8 eV, the mean ε₂, smoothed by 0.1 eV, has 5 peaks, of which the lowest in energy and the most prominent are 1.9 at 1.5 eV, 0.87 at 2.0 eV, 2.8 at 4.7 eV and 1.8 at 6.6 eV.", "Light of 589 nm lies above the direct gap, so the index there is the real part of a complex one, which we haven't tested and which can change fast with the wavelength. The mean index doesn't rise from 656 nm to 486, where it is 1.96 and 1.78, so it has no Abbe number.", "Sunlight (AM1.5G) offers 48.8 mA/cm² above the band gap of 0.99 eV, of which a film 500 nm thick on a mirror, with no reflection at its front, absorbs 34.6 by direct transitions. With only the radiative loss of a perfect absorber with that gap, a film's efficiency would be 22.0%.", "The remaining notes are on the crystal's structure and ground state.", "The magnetic order is undecided, since the lowest states are too close to rank with confidence."]}, "run_times": {"this_property": ["HSE06 single point with band energies, 2 runs (36 atoms, 16 k-points, bands at 2 k-points, spin-polarised): 1.7 to 2.0 min each on 16 vCPUs (AMD EPYC).", "PBEsol+U single point, 2 runs (36 atoms, 9 k-points, spin-polarised): 15 to 22 s each on 4 vCPUs (AMD EPYC).", "PBEsol+U search for the lowest filling of the orbitals (36 atoms, 9 k-points, spin-polarised, light settings): 84 s on 4 vCPUs (AMD EPYC).", "r²SCAN+U single point with independent-particle optics (36 atoms, 128 k-points, 260 bands, k·p interpolation between the k-points, spin-polarised): 2.5 min on 16 vCPUs (AMD EPYC).", "r²SCAN+U single point with independent-particle optics (36 atoms, 128 k-points, 1 k-point for the optics, 75 empty bands, spin-polarised): 1.9 min on 16 vCPUs (AMD EPYC).", "Together these used 2.3 vCPU-hours."]}}